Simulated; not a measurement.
{"formula": "Zr3PdPt2Ga2Al", "space_group": "Amm2", "property": "plasma frequency and Fermi velocity", "method": {"name": "r²SCAN", "program": "The DFT code and BoltzTraP2 26.3.1", "known_error": "In our tests on 28 metals, its plasma frequencies missed the measured ones by 13% in the median and were mostly too high, most of all in the magnets Fe and FeSn, at 1.7 and 2.6 times the measured."}, "notes": ["BoltzTraP2 interpolated the bands from 560 irreducible k-points. The sums over the Fermi surface are at 300 K, without spin–orbit coupling. The plasma frequency is Drude's, unscreened. All electrons are taken to have one mean free path λ, which isn't calculated. Correlations that make electrons heavier are left out."], "caution": "Some of these results are doubtful; see the notes after them.", "structure": {"cell": {"a": 3.576, "b": 12.452, "c": 7.111}, "sites": [["Zr", "2a", 0, 0, 0], ["Zr", "4d", 0, 0.2018, 0.4001], ["Pd", "2a", 0, 0, 0.6001], ["Pt", "4e", 0.5, 0.1638, 0.1042], ["Ga", "4e", 0.5, 0.1324, 0.7293], ["Al", "2b", 0.5, 0, 0.3441]], "relaxed_in": "r²SCAN", "starting_structure": "a calculated one from the Open Quantum Materials Database"}, "values": {"plasma_frequency_eV": 3.07, "rms_fermi_velocity_1e5_m_per_s": 5.24, "resistivity_times_mean_free_path_1e-16_ohm_m2": 27.7, "lowest_plasma_frequency_eV": 0.85, "highest_plasma_frequency_eV": 5.16, "resistivity_times_mean_free_path_along_best_axis_1e-16_ohm_m2": 9.82, "resistivity_times_mean_free_path_along_worst_axis_1e-16_ohm_m2": 354}, "ground_state": {"method": "r²SCAN", "program": "dft", "energy_above_hull_meV_per_atom": 8, "magnetic_order": "none"}, "notes_on_the_results": {"notes": ["The plasma frequency is 5.16 eV along a, 0.96 along b and 0.85 along c, with a root mean square of 3.07. On their own k-mesh, these sums have 0.23 states per eV and atom at the Fermi level.", "The resistivity times λ is 9.82 × 10⁻¹⁶ Ω m² along a, 266 along b and 354 along c, with a harmonic mean of 27.7.", "Its free electrons move almost only along one direction. Such a metal often opens a gap by a Peierls distortion, which needs a larger cell or less symmetry than the relaxation allows."]}, "run_times": {"this_property": ["r²SCAN single point with band energies (9 atoms, 288 k-points, bands at 92 k-points): 27 s on 4 vCPUs (AMD EPYC).", "r²SCAN single point with band energies, 4 runs (9 atoms, 288 k-points): from 13 s (bands at 228 k-points) to 25 s (bands at 320 k-points) on 16 vCPUs (AMD EPYC), summing to 81 s.", "BoltzTraP2, band interpolation and Boltzmann transport, 3 runs (9 atoms, 6 bands): from 4 s (92 irreducible k-points) to 5 s (560 irreducible k-points) on 4 vCPUs (AMD EPYC), summing to 13 s.", "Together these used 24 vCPU-minutes."]}}